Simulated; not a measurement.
{"material": "amorphous Sb₁₇Se₇₃S₁₀", "nominal_atomic_percent": {"S": 10.0, "Sb": 17.0, "Se": 73.0}, "how_its_cells_were_made": "A learned potential (a NEP) cooled 6 melts of about 100 atoms (starting temperature 1200 K) at 0.7 K/ps, under 0.3 GPa, and another, PET-MAD, annealed them. VASP, in r²SCAN+rVV10 without spin, then relaxed each glass's atoms and volume at 0 K. The melts were cooled under a load, which was chosen to bring six trial glasses near their measured densities. So fast a quench leaves more disorder than a real glass has, and the composition may really crystallise or unmix.", "cell": "Number 2 of 6. One cell's values scatter about the glass's.", "atoms_in_the_cell": {"S": 10, "Sb": 18, "Se": 75}, "structure": {"method": "A learned potential's quench, last relaxed in r²SCAN+rVV10 by our DFT code.", "cubic_cell_side_angstrom": 14.625, "positions_angstrom": {"S": [[6.51, 10.36, 9.27], [9.48, 5.17, 3.76], [10.14, 12.13, 8.95], [3.88, 2.73, 8.42], [9.65, 6.89, 13.39], [4.26, 3.57, 10.26], [11.28, 13.57, 4.16], [0.74, 13.92, 3.71], [6.92, 8.87, 5.48], [7.51, 7.52, 1.98]], "Sb": [[6.02, 2.01, 7.43], [1.7, 13.19, 13.39], [9.05, 12.93, 11.11], [2.49, 5.2, 6.3], [5.39, 1.72, 11.53], [0.94, 4.87, 10.16], [10.35, 4.59, 1.5], [10.64, 3.31, 4.83], [11.37, 6.53, 11.58], [1.09, 8.37, 8.0], [0.43, 4.52, 0.06], [1.48, 1.05, 10.68], [7.31, 6.73, 12.78], [9.62, 0.97, 13.71], [8.61, 7.03, 8.54], [12.71, 3.81, 8.02], [5.04, 0.98, 0.9], [3.18, 14.46, 3.83]], "Se": [[12.26, 12.4, 9.32], [12.7, 12.73, 5.63], [0.6, 12.21, 2.39], [9.22, 12.93, 4.64], [0.21, 6.52, 12.75], [13.8, 2.48, 10.86], [9.34, 10.82, 12.54], [6.74, 4.2, 0.85], [12.47, 0.05, 8.76], [8.0, 0.14, 5.44], [10.98, 14.61, 11.72], [13.06, 1.81, 13.0], [10.42, 8.24, 9.87], [12.17, 6.53, 1.03], [0.62, 3.17, 8.06], [8.86, 9.32, 4.44], [6.16, 10.71, 0.85], [0.28, 13.42, 11.27], [7.97, 9.1, 0.54], [13.66, 14.56, 6.7], [3.66, 5.73, 12.71], [6.1, 12.0, 4.02], [12.43, 3.94, 13.82], [4.96, 9.31, 12.34], [0.58, 6.93, 5.93], [0.89, 10.5, 12.99], [2.7, 6.63, 9.03], [0.59, 2.99, 3.56], [2.44, 1.21, 6.04], [0.57, 9.71, 0.53], [3.15, 4.69, 0.09], [5.8, 11.37, 13.29], [14.19, 5.93, 2.07], [11.81, 9.54, 0.05], [4.51, 6.68, 5.52], [12.73, 0.21, 1.2], [4.51, 12.87, 5.45], [11.48, 10.86, 2.09], [0.96, 2.18, 1.44], [4.04, 14.15, 10.79], [2.17, 14.06, 7.54], [4.51, 10.14, 10.21], [11.62, 8.16, 6.45], [10.2, 10.06, 6.18], [7.02, 4.09, 13.12], [5.75, 6.27, 1.38], [4.34, 13.63, 8.49], [12.01, 7.78, 4.15], [4.37, 2.01, 3.14], [6.8, 6.42, 10.24], [2.78, 9.34, 1.51], [13.37, 6.03, 9.27], [9.83, 4.67, 8.57], [11.74, 10.88, 12.8], [14.07, 12.97, 0.36], [12.73, 4.65, 5.6], [5.55, 9.71, 3.97], [7.52, 14.23, 13.06], [1.88, 8.49, 3.5], [6.99, 12.5, 9.35], [10.14, 4.34, 10.85], [3.04, 9.72, 6.81], [3.81, 13.39, 1.45], [2.17, 4.75, 3.64], [8.01, 1.67, 3.61], [5.81, 4.82, 4.93], [11.87, 2.83, 2.57], [1.64, 10.33, 5.03], [7.23, 1.51, 9.66], [13.06, 9.76, 3.4], [7.54, 0.41, 1.69], [2.27, 7.65, 12.8], [7.13, 4.35, 6.83], [10.59, 13.94, 0.91], [2.24, 1.38, 13.14]]}}, "density": {"method": "The volume that VASP's r²SCAN+rVV10 gave after the learned potential's quench.", "known_error": "It was about 4% under the measured density in 32 chalcogenide glasses and films.", "g_per_cm3": 4.48}, "thermal_conductivity": {"method": "Calculated by the harmonic theory of Allen and Feldman, in r²SCAN+rVV10 without spin, by our plane-wave PAW DFT code. That relaxed the cell's atoms again at its volume, to 0.003 eV/Å, and found its force constants by perturbation theory, at 300 eV and Γ. They were interpolated to 4×4×4 wavevectors. The long-ranged forces of the Born charges are left out in this cell, where the filled and empty levels at that k-point, which may be a defect's, lie within 0.5 eV, and the levels there are smeared by 0.05 eV. A mode's diffusivity sums its couplings to the others by the heat flux, and we gave that sum's delta function a Gaussian's standard deviation of 0.35 meV, which is four spacings of the lower half of the modes. The modes have Bose–Einstein statistics, and the structure is frozen at every temperature. Anharmonicity, the long free paths of sound waves, any electrons' heat and a film's interfaces are left out.", "known_error": "It usually reads low, and it failed its check on changes. For about 35 chalcogenide glasses and films at room temperature, it gave a median of about 0.75 of the measured value, and 0.6 to 1.15 for eight in ten. Most bulk selenides read about 0.7, as did Ge₂Sb₂Te₅, the best-measured film, while one laboratory's films and two Te-rich glasses mostly read high. It followed the changes among bulk Ge–Ga–Se glasses, but among like tellurides it did worse than assuming none. Other temperatures are unchecked, and many such glasses soften or crystallise below 600 K.", "at_300_k_w_per_m_k": 0.128, "along_x_y_and_z_at_300_k_w_per_m_k": [0.133, 0.114, 0.136], "by_temperature_w_per_m_k": {"100 K": 0.119, "150 K": 0.124, "200 K": 0.126, "250 K": 0.127, "300 K": 0.128, "400 K": 0.128, "500 K": 0.128, "600 K": 0.128}}, "run_times": ["r²SCAN+rVV10 relaxation, perturbation theory and Allen–Feldman sums in our DFT code (103 atoms): 1,124 s on 16 vCPUs (AMD EPYC)."]}